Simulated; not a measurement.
{"formula": "La2Rh3AuSn4", "space_group": "P-4m2", "property": "plasma frequency and Fermi velocity", "method": {"name": "r²SCAN", "program": "The DFT code and BoltzTraP2 26.3.1", "known_error": "In our tests on 28 metals, its plasma frequencies missed the measured ones by 13% in the median and were mostly too high, most of all in the magnets Fe and FeSn, at 1.7 and 2.6 times the measured."}, "notes": ["BoltzTraP2 interpolated the bands from 228 irreducible k-points. The sums over the Fermi surface are at 300 K, without spin–orbit coupling. The plasma frequency is Drude's, unscreened. All electrons are taken to have one mean free path λ, which isn't calculated. Correlations that make electrons heavier are left out."], "structure": {"cell": {"a": 4.608, "c": 10.581}, "sites": [["La", "2g", 0, 0.5, 0.2499], ["Rh", "1a", 0, 0, 0], ["Rh", "2g", 0, 0.5, 0.624], ["Au", "1b", 0.5, 0.5, 0], ["Sn", "1c", 0.5, 0.5, 0.5], ["Sn", "1d", 0, 0, 0.5], ["Sn", "2g", 0, 0.5, 0.8664]], "relaxed_in": "r²SCAN", "starting_structure": "a calculated one from the Alexandria database"}, "values": {"plasma_frequency_eV": 4.12, "rms_fermi_velocity_1e5_m_per_s": 4.78, "resistivity_times_mean_free_path_1e-16_ohm_m2": 14.5, "lowest_plasma_frequency_eV": 2.87, "highest_plasma_frequency_eV": 4.62, "resistivity_times_mean_free_path_along_best_axis_1e-16_ohm_m2": 11.6, "resistivity_times_mean_free_path_along_worst_axis_1e-16_ohm_m2": 28.5}, "ground_state": {"method": "r²SCAN", "program": "dft", "energy_above_hull_meV_per_atom": 33, "magnetic_order": "none"}, "notes_on_the_results": {"notes": ["The plasma frequency is 4.62 eV in the ab plane and 2.87 along c, with a root mean square of 4.12. On their own k-mesh, these sums have 0.64 states per eV and atom at the Fermi level.", "The resistivity times λ is 11.6 × 10⁻¹⁶ Ω m² in the ab plane and 28.5 along c, with a harmonic mean of 14.5."]}, "run_times": {"this_property": ["r²SCAN single point with band energies (10 atoms, 196 k-points, bands at 40 k-points): 28 s on 4 vCPUs (AMD EPYC).", "r²SCAN single point with band energies, 4 runs (10 atoms, 196 k-points): from 18 s (bands at 105 k-points) to 37 s (bands at 320 k-points) on 16 vCPUs (AMD EPYC), summing to 1.9 min.", "BoltzTraP2, band interpolation and Boltzmann transport, 3 runs (10 atoms, 8 bands): from 4 s (40 irreducible k-points) to 6 s (228 irreducible k-points) on 4 vCPUs (AMD EPYC), summing to 15 s.", "Together these used 33 vCPU-minutes."]}}